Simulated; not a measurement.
{"step": "Si2Cl6* → 2 SiCl3*", "covered_by": "CH2CHCH2*, 6 in the cell, or 3.8 a nm²", "face": "PtSi(011)", "about": "Part of a network of reactions for the thermal atomic layer deposition of PtSi on itself. The slab was cut from the crystal at rev-vdW-DF2's lattice (a = 5.657, b = 3.626, c = 5.967 Å), and is 8.2 Å thick, with its lowest 50% of atoms held and Si outermost. In rev-vdW-DF2 it had the lowest surface energy of 37 endings of 9 low-index faces that aren't polar, each in its smallest cell, at chemical potentials midway between those of the film's equilibria with its two neighbouring solids. In rev-vdW-DF2's tests of this slab with Cl, CO and an adatom, a finer k-mesh than the energies' moved an energy of adsorption by up to 0.02 eV (1.4%), and more held layers by 0.11 eV (9.7%), where the percentages are of those energies' mean size.", "method": "Plane-wave PAW DFT in our DFT code. rev-vdW-DF2 made the structures and vibrations, from starts that learned potentials proposed, and r²SCAN+rVV10, optB88-vdW and RPBE are single points on those structures. optB88-vdW is close kin to rev-vdW-DF2, so their agreement shows little. RPBE has no dispersion, so it binds large fragments too weakly, to the slab and to each other. A star marks what is adsorbed. Energies are electronic, with no zero-point energy unless they say so. PET-MAD ran with D3 dispersion. The slab is Pt48Si48, with its lowest 48 atoms held, in a cell of 1.58 nm² by 30 Å, with a dipole correction. Its k-mesh is 2×2 shifted for structures and 2×2 shifted for energies, which are extrapolated from a Gaussian smearing of 0.2 eV. Each energy had a search for lower electronic states. rev-vdW-DF2's also tested for a magnet, and the other methods have spin only where it found one. In a bond or a structure the slab's atoms are marked (s) and the layer's (l), and z is from the slab's highest atom under the layer alone. Atoms count as bonded within 1.22 times the sum of their covalent radii plus 0.1 Å, and hollows of different stacking aren't told apart. Wavenumbers are with the slab held still, so by the reduced mass the stretch of a bond to one of its atoms is too low, by up to about half where that atom is much the lighter. The layer is held still too, so the stretch of a heavy atom's bond to one of its light atoms can be several times too low. The layer's copies are spectators, and whatever the equation names is added to them. Every structure has that same count, which stay whole on the slab but are arranged anew, and its energy is taken against the layer alone, as its own search arranged it, which needn't be the lowest way. What is added can squeeze the spectators into the rest of a small cell, which can cost more than on a wide face at this coverage. Only a metal atom that is added, bare or in a complex, may bond to spectators, and not if one of its ligands is their like. Any other bond to one counts as another species, and so as another step. Whether such a layer would form, or last at a process's temperature, isn't tested here. Each reactant and product is at its lowest found, in a cell of its own with the whole layer. But Si2Cl6* was sought by landing the free molecule, so a lower form may lie behind a barrier. A path may pass through such a form, and the values still count from the given one.", "the_layer_alone_in_rev-vdW-DF2": {"copies_by_their_bonds": {"C to 1 Si": 4, "C to 1 Pt; C to 1 Si (×2)": 2}}, "search": "The learned potential PET-MAD began 18 scans and 40 guesses with the bonds half made, and refined the lowest. DFT tried 2 of its lowest paths, and a lower one may exist. Moves between sites, of the spectators too, are taken to be faster than the step.", "known_errors": ["Against 15 barriers of small molecules on Ru, Rh, Ir and NiAl, derived from measurements (three are those of functionals that match molecular beams, one of them RPBE), the mean absolute error was 0.41 eV (46% of the mean size) in rev-vdW-DF2, 0.50 (55%) in r²SCAN+rVV10, 0.35 (39%) in optB88-vdW and 0.16 (18%) in RPBE. On average rev-vdW-DF2 put the 7 from the gas 0.56 eV (77%) too low, the 5 splittings on the surface 0.29 eV (31%) too low and the 3 recombinations 0.28 eV (22%) too high. In rev-vdW-DF2, 29 differences between them of over 0.2 eV (0.87 on average) were 58% off, and 86% had the right sign. So rev-vdW-DF2 missed our pass mark (0.2 eV and 25%, with differences under 50% off and 85% right in sign). RPBE met it. Trends between faces are barely tested. No measured case had a halogen, a precursor or a large ligand, or was on Mo or a silicide.", "That check is of clean faces. Among spectators only two values were checked, water's binding among O on Ru and CO's barrier to burning among O on Rh (with 0.44 of a layer, against the measured 0.5), and the mean absolute error was 0.18 eV (20% of the mean size) in rev-vdW-DF2, 0.33 (37%) in r²SCAN+rVV10, 0.18 (21%) in optB88-vdW and 0.27 (30%) in RPBE. These are too few for a pass.", "A lower arrangement may exist. A fragment that is no step's reactant has seldom had such a start.", "Of 161 random states and tops on covered faces, a search twice as long from another seed found one lower by over 0.1 eV for 29 (18%), by 1.12 eV at most, and only a higher one for 25. It found one for 1 of the 2 that had none.", "In 14 random cases with no spin in the narrower cells, VASP's r²SCAN+rVV10 gave the saddles' heights over their two ends within 0.008 eV of this program's on average (1.0% of their mean size), and 0.04 eV at worst."], "outcome": "The top is a saddle that was converged on DFT's forces, with a negative curvature along its mode. DFT relaxations from its two sides gave the structures before and after it. Those could stop at 0.05 eV/Å, so either may be a shelf and no true minimum. It's the highest point of a path of several stages, not all of which DFT followed.", "top_above_the_reactants_eV": {"covered": {"rev-vdW-DF2": 1.31, "r²SCAN+rVV10": 1.5, "optB88-vdW": 1.13, "RPBE": 1.69, "range": "0.56 eV, 40% of their mean size (0.37 eV without RPBE)"}, "clean": {"rev-vdW-DF2": 0.45, "r²SCAN+rVV10": 0.43, "optB88-vdW": 0.51, "RPBE": 0.94}}, "top_above_the_free_molecule_eV": {"covered": {"rev-vdW-DF2": 0.7, "r²SCAN+rVV10": 0.83, "optB88-vdW": 0.27, "RPBE": 2.15, "range": "1.88 eV, 190% of their mean size (0.56 eV without RPBE)", "signs": "agree"}, "clean": {"rev-vdW-DF2": -0.05, "r²SCAN+rVV10": -0.14, "optB88-vdW": -0.16, "RPBE": 1.29}}, "rates": {"about": "By transition-state theory, at kT/h over the highest in free energy of the top and the two sides, with no tunnelling, diffusion or count of equivalent paths. Where two fragments meet, a constant is per site, and is to be multiplied by both coverages. The adsorbate's atoms vibrate harmonically on a rigid slab, with imaginary modes and those under 50 cm⁻¹ raised to that, which understates the entropy of what is loosely bound. They leave out the layer's own vibrations and the entropy of its arrangements. The products apart have no energy here, so no rise to them is counted.", "°C": [200, 300, 400], "forward": {"rev-vdW-DF2_zero_point_change_to_the_top_eV": -0.04, "rev-vdW-DF2_prefactor_over_the_top_at_300_°C_per_s": "3.3e+12", "log10_rate_constant_per_s": {"rev-vdW-DF2": [-1.0, 1.4, 3.1], "r²SCAN+rVV10": [-3.0, -0.2, 1.7], "optB88-vdW": [0.9, 3.0, 4.4], "RPBE": [-5.1, -2.0, 0.2], "range": [6.0, 5.0, 4.2], "range_without_RPBE": [3.9, 3.2, 2.7]}}, "from_the_gas": {"about": "Of an ideal gas that is trapped at every collision, and then either leaves or takes this step, on 15 sites a nm². It assumes a free way to where the path begins, which may be a ready hole in the layer, so the real chance may be orders of magnitude lower.", "collisions_per_site_and_s_at_10_Pa": [4900.0, 4500.0, 4100.0], "log10_chance_per_collision_if_the_way_in_is_free": {"rev-vdW-DF2": [-12.2, -10.7, -9.7], "r²SCAN+rVV10": [-13.6, -11.9, -10.6], "optB88-vdW": [-7.6, -6.9, -6.4], "RPBE": [-27.6, -23.4, -20.5], "range": [20.0, 16.5, 14.1], "range_without_RPBE": [6.0, 5.0, 4.2]}}}, "in_rev-vdW-DF2": {"apart": {"Si2Cl6*": "it lies clear of the slab"}, "along_the_path": {"before": {"eV_against_the_top_on_the_structures_mesh": -0.89, "parting_Si2–Si5_Å": 2.37, "bonded": "Si to 1 Si; Cl to 1 Pt"}, "top": {"eV_against_the_top_on_the_structures_mesh": 0.0, "parting_Si2–Si5_Å": 3.11, "bonded": "Si to 1 Si"}, "after": {"eV_against_the_top_on_the_structures_mesh": -0.13, "parting_Si2–Si5_Å": 3.96, "bonded": "Si to 1 Si"}}, "at_the_top": {"bonds_to_the_slab_Å": {"Si5–Si(s)": [2.37]}, "own_bonds_Å": {"Cl1–Si2": 2.1, "Si2–Cl3": 2.12, "Si2–Cl4": 2.11, "Si5–Cl6": 2.07, "Si5–Cl7": 2.08, "Si5–Cl8": 2.08}, "bader_charge_e": -0.45, "bader_charges_e": {"Cl1": -0.71, "Si2": 1.9, "Cl3": -0.72, "Cl4": -0.72, "Si5": 1.98, "Cl6": -0.73, "Cl7": -0.72, "Cl8": -0.73}, "work_function_eV": {"the_layer_alone": 4.15, "with_it": 5.19}, "moment_of_the_cell_μB": 0.66, "wavenumbers_cm-1": "92i 16 20 31 49 55 56 80 89 106 119 128 151 155 164 168 174 229 389 411 477 492 533 540", "to_the_nearest_spectators_Å": ["Cl8–H(l) 2.76", "Cl6–H(l) 2.83", "Cl7–H(l) 2.86"], "structure_Å": "Cl1 0.00 0.00 6.43; Si2 0.21 1.65 5.16; Cl3 -1.64 2.69 5.23; Cl4 1.59 2.94 6.10; Si5 0.96 0.93 2.23; Cl6 -0.81 -0.08 2.64; Cl7 2.61 0.27 3.31; Cl8 0.74 3.00 2.28; Si(s) 1.52 0.46 -0.03; H(l) -1.07 5.08 2.35; H(l) -0.20 -2.84 2.41; H(l) 3.64 2.78 2.43"}}, "notes": ["On the clean face, the reactants are still whole on both sides of the saddle, so it only changes how they're bound.", "The top's structure and vibrations were found without spin. Its single point has spin, which lowers it by 0.04 eV in rev-vdW-DF2.", "The two faces' tops are bound in unlike ways, so their difference includes a change of path.", "In RPBE the reactant lies above the free molecule at this structure, so barriers and rates from that state mean little there."], "doubts": ["Some of these results are doubtful; see the notes after them."], "notes_on_the_results": {"doubts": ["Past the top one product has yet to bond to the surface. DFT didn't follow the rest of the way, so the barrier may be too low."]}, "run_times": ["a search for a fragment's layers with the learned potential PET-MAD (208 atoms): 12,442 s on 16 vCPUs (AMD EPYC).", "anneals by molecular dynamics, and relaxations with a learned potential, and not DFT (144 atoms): 141 s on one shared H100.", "relaxations with a learned potential, and not DFT (144 atoms): 2 s on one shared H100.", "rev-vdW-DF2 relaxation of a slab in our DFT code, 4 runs (144 atoms): 504 to 776 s each on 16 vCPUs (AMD EPYC).", "rev-vdW-DF2 single point on a slab in our DFT code, with a search for lower electronic states, 4 runs (144 to 152 atoms): 59 to 2,445 s each on 16 vCPUs (AMD EPYC, Intel Xeon).", "a search for a fragment's poses with the learned potential PET-MAD (104 atoms): 710 s on 16 vCPUs (AMD EPYC).", "a search for a step's saddles with the learned potential PET-MAD, 2 runs (104 to 152 atoms): 4,074 to 4,730 s each on 16 vCPUs (Intel Xeon).", "a search for a fragment's poses among spectators with the learned potential PET-MAD (152 atoms): 1,078 s on 16 vCPUs (Intel Xeon).", "rev-vdW-DF2 search for a saddle and its ends in our DFT code, with the learned potential PET-MAD choosing the steps (152 atoms): 6,028 s on 16 vCPUs (Intel Xeon).", "r²SCAN+rVV10 single point on a slab in our DFT code, with a search for lower electronic states, 2 runs (144 to 152 atoms): 520 to 1,460 s each on 16 vCPUs (Intel Xeon).", "optB88-vdW single point on a slab in our DFT code, with a search for lower electronic states, 2 runs (144 to 152 atoms): 85 to 544 s each on 16 vCPUs (Intel Xeon).", "RPBE single point on a slab in our DFT code, with a search for lower electronic states, 2 runs (144 to 152 atoms): 83 to 700 s each on 16 vCPUs (Intel Xeon).", "rev-vdW-DF2 force constants of an adsorbate by finite differences in our DFT code, 2 runs (152 atoms): 1,038 to 1,298 s each on 16 vCPUs (Intel Xeon)."]}